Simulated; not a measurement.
{"formula": "C4H6O2S2", "space_group": "P-1", "property": "electric field gradients and quadrupole couplings", "method": {"name": "r²SCAN+rVV10", "program": "dft", "known_error": "In our tests on 74 crystals, 83 quadrupole couplings of various elements lay typically 10% from the measured ones, and within 25% four times in five, though small ones can be far off."}, "notes": ["The gradients are for atoms at rest. Vzz is the tensor's principal value of largest size. A coupling is the size of eQVzz/h, for the isotope's tabulated quadrupole moment Q (Stone, IAEA, INDC(NDS)-0833, 2021). A site's number counts its element's sites in the structure's order.", "Our tests had no ²H. Where water or a CH₃, NH₃ or NH₄ group turns, a measured coupling is an average, and can be far smaller.", "The remaining notes are on the crystal's structure and ground state.", "In a crystal of molecules, the gap in r²SCAN+rVV10 was typically 35 to 45% narrower than by G₀W₀ in our tests."], "caution": "Some of these results are doubtful; see the notes after them.", "values": {"sites": {"C1": {"Vzz_1e21_V_per_m2": 4.13, "asymmetry": 0.82}, "C2": {"Vzz_1e21_V_per_m2": -1.01, "asymmetry": 0.38}, "C3": {"Vzz_1e21_V_per_m2": 2.98, "asymmetry": 0.45}, "C4": {"Vzz_1e21_V_per_m2": 2.74, "asymmetry": 0.6}, "H1": {"Vzz_1e21_V_per_m2": 2.73, "asymmetry": 0.03, "isotope": "2H", "quadrupole_coupling_size_MHz": 0.189, "highest_NQR_line_MHz": 0.143}, "H2": {"Vzz_1e21_V_per_m2": 2.68, "asymmetry": 0.02, "isotope": "2H", "quadrupole_coupling_size_MHz": 0.185, "highest_NQR_line_MHz": 0.14}, "H3": {"Vzz_1e21_V_per_m2": 2.28, "asymmetry": 0.16, "isotope": "2H", "quadrupole_coupling_size_MHz": 0.158, "highest_NQR_line_MHz": 0.124}, "H4": {"Vzz_1e21_V_per_m2": 2.8, "asymmetry": 0.04, "isotope": "2H", "quadrupole_coupling_size_MHz": 0.193, "highest_NQR_line_MHz": 0.147}, "H5": {"Vzz_1e21_V_per_m2": 2.58, "asymmetry": 0.03, "isotope": "2H", "quadrupole_coupling_size_MHz": 0.178, "highest_NQR_line_MHz": 0.135}, "H6": {"Vzz_1e21_V_per_m2": 2.75, "asymmetry": 0.02, "isotope": "2H", "quadrupole_coupling_size_MHz": 0.19, "highest_NQR_line_MHz": 0.143}, "O1": {"Vzz_1e21_V_per_m2": -13.2, "asymmetry": 0.28, "Vzz_axis": "at 87° to its shortest bond (to C)", "isotope": "17O", "quadrupole_coupling_size_MHz": 8.2, "highest_NQR_line_MHz": 2.42}, "O2": {"Vzz_1e21_V_per_m2": 12.4, "asymmetry": 0.14, "Vzz_axis": "at 45° to the line to its nearest atom, an H", "isotope": "17O", "quadrupole_coupling_size_MHz": 7.69, "highest_NQR_line_MHz": 2.3}, "S1": {"Vzz_1e21_V_per_m2": -28.9, "asymmetry": 0.67, "isotope": "33S", "quadrupole_coupling_size_MHz": 48.5, "highest_NQR_line_MHz": 26.0}, "S2": {"Vzz_1e21_V_per_m2": -29.5, "asymmetry": 0.66, "isotope": "33S", "quadrupole_coupling_size_MHz": 49.5, "highest_NQR_line_MHz": 26.5}}}, "structure": {"cell": {"a": 5.173, "b": 5.676, "c": 10.468, "alpha": 84.91, "beta": 90.05, "gamma": 71.25}, "sites": [["C", "2i", 0.0518, 0.2211, 0.1156], ["C", "2i", 0.1043, 0.3863, 0.2109], ["C", "2i", 0.1312, 0.3708, 0.786], ["C", "2i", 0.1574, 0.2479, 0.3455], ["H", "2i", 0.0578, 0.2223, 0.7582], ["H", "2i", 0.2245, 0.356, 0.4119], ["H", "2i", 0.2164, 0.9085, 0.0443], ["H", "2i", 0.2432, 0.3144, 0.8776], ["H", "2i", 0.2907, 0.4273, 0.1821], ["H", "2i", 0.3056, 0.0608, 0.3477], ["O", "2i", 0.1614, 0.7258, 0.9489], ["O", "2i", 0.2594, 0.0164, 0.1077], ["S", "2i", 0.1656, 0.7832, 0.6036], ["S", "2i", 0.3718, 0.4075, 0.6621]], "relaxed_in": "r²SCAN+rVV10", "starting_structure": "a measured one from the Crystallography Open Database"}, "ground_state": {"method": "r²SCAN+rVV10", "program": "dft", "energy_above_hull_meV_per_atom": 133, "magnetic_order": "none"}, "notes_on_the_results": {"notes": ["By Löwdin's projections, O1's p orbital along the axis of Vzz holds 1.80 electrons, and the two across it 1.49 each on average; O2's p orbital along the axis of Vzz holds 1.36 electrons, and the two across it 1.73 each on average. These counts move charge from anions to cations, so they compare only between sites with like neighbours, and to about 0.03 electron. In our tests such counts followed large changes of a gradient, but not always those of about 10%.", "Where the asymmetry is near 1, Vzz's sign and axis say little.", "The remaining notes are on the crystal's structure and ground state.", "Its volume ends 5% smaller than in the measured structure from which it began. The calculation leaves out thermal and zero-point expansion."]}, "run_times": {"this_property": ["r²SCAN+rVV10 single point with electric field gradients (28 atoms, 140 k-points): 10 s on 16 vCPUs (AMD EPYC).", "r²SCAN+rVV10 single point (28 atoms, 140 k-points): 16 s on 16 vCPUs (AMD EPYC).", "Together these used 6.9 vCPU-minutes."]}}